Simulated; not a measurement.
{"formula": "K3AlP2", "space_group": "P-1", "property": "point defect", "of": {"defect": "Ba on K's site", "site": ["K", "2i", 0.31, 0.7624, 0.1821]}, "method": {"name": "r²SCAN+rVV10 supercell at one k-point, searched from several starting structures in PBEsol, corrected for its size, and set against HSE06's band edges", "program": "VASP 6.6.1, with our DFT code for the band edges and the permittivity, and pydefect 0.10.1 for the correction"}, "notes": ["Only the nearest neighbours are listed, so longer bonds may be left out."], "caution": "Some of these results are doubtful; see the notes after them.", "values": {"host_band_gap_eV": 1.41, "stable_charges": [1, 0], "further_charges_may_be_stable": true, "transition_levels": [{"charges": "+1/0", "above_valence_band_eV": null, "below_conduction_band_eV": null}], "formation_energy_with_fermi_level_at_valence_band_top_eV": {"+1": -0.68, "0": null, "-1": 2.23}, "formation_energy_with_fermi_level_in_mid_gap_eV": 0.02, "growth_for_these_energies": {"favours_the_defect": "most", "chemical_potentials_from_elements_at_0_K_eV": {"Ba": -1.06, "K": 0.0}, "in_equilibrium_with": ["elemental K", "solid K₃Al₂P₃ (structure by analogy)", "solid Ba₃AlP₃ from the Materials Project"]}}, "structure": {"cell": {"a": 8.789, "b": 11.744, "c": 15.141, "alpha": 72.58, "beta": 73.25, "gamma": 71.86}, "sites": [["K", "2i", 0.0134, 0.3792, 0.0851], ["K", "2i", 0.0092, 0.425, 0.6597], ["K", "2i", 0.0367, 0.0813, 0.2432], ["K", "2i", 0.1552, 0.0842, 0.807], ["K", "2i", 0.1785, 0.9197, 0.4719], ["K", "2i", 0.2809, 0.2485, 0.8818], ["K", "2i", 0.31, 0.7624, 0.1821], ["K", "2i", 0.3222, 0.398, 0.194], ["K", "2i", 0.326, 0.6217, 0.482], ["K", "2i", 0.3371, 0.573, 0.7448], ["K", "2i", 0.4642, 0.9004, 0.6504], ["K", "2i", 0.4796, 0.1075, 0.0874], ["Al", "2i", 0.0927, 0.8574, 0.9912], ["Al", "2i", 0.1399, 0.2669, 0.4462], ["Al", "2i", 0.3434, 0.6114, 0.9904], ["Al", "2i", 0.3491, 0.2213, 0.5748], ["P", "2i", 0.0126, 0.7072, 0.6568], ["P", "2i", 0.0911, 0.6615, 0.1056], ["P", "2i", 0.1363, 0.1286, 0.5918], ["P", "2i", 0.1722, 0.0128, 0.0377], ["P", "2i", 0.2805, 0.7803, 0.8576], ["P", "2i", 0.3422, 0.3688, 0.4307], ["P", "2i", 0.406, 0.4092, 0.9604], ["P", "2i", 0.4954, 0.828, 0.318]], "relaxed_in": "r²SCAN+rVV10", "starting_structure": "a measured one from the Crystallography Open Database"}, "ground_state": {"method": "r²SCAN+rVV10", "program": "our DFT code", "energy_above_hull_meV_per_atom": 0, "magnetic_order": "none"}, "notes_on_the_results": {"notes": ["Charges from +1 to −1 were calculated, in a supercell of 96 atoms whose images lie 12.3 Å apart. There, at one mean-value k-point, away from Γ, VASP relaxed 13 defect structures with PBEsol, and then, with r²SCAN+rVV10, the best at each charge that the defect held. A relaxation stops, often at its first step in the second functional, once it is predicted to gain under 4 meV more in the first or 8 meV in the second, and that gain is counted. One that runs out of steps may have up to 50 meV left. The size correction (after Kumagai and Oba) uses a static permittivity of 8.7 to 13.0 by axis. Of three sites it is on the one that is lowest at a charge of +1, by 0.01 and 0.47 eV in PBEsol. Its other charges were started only there, and on another site its levels may differ. Of the twelve sites that K has, only three were calculated.", "Aligned by the mean electrostatic potential, HSE06's valence-band top lies 0.29 eV below r²SCAN+rVV10's, and its conduction-band bottom 0.11 eV above r²SCAN+rVV10's, whose gap is 1.01 eV with the supercell's settings. Unless it is said below, a deep level stays put while those edges move, so its depth changes by that edge's shift.", "The level (+1/0) isn't settled: at a charge of 0, the search for a trapped electron found only one that has at most a quarter of its orbital on any one atom, and whose depth this method can't give. It isn't known whether the defect can turn negative.", "At a charge of +1, it has 4 P at 3.09 to 3.29 Å, 1 K at 3.51 Å and 2 Al at 3.60 to 3.68 Å, where K had 4 P at 3.16 to 3.36 Å, 1 K at 3.42 Å and 2 Al at 3.63 to 3.73 Å.", "At a charge of −1 it or the atoms near it can rearrange, but the best such structure that was found misses being stable by 0.14 eV where it comes nearest: it has 5 P at 3.12 to 3.65 Å, 2 Al at 3.67 to 3.82 Å and 1 K at 3.72 Å, where K had 4 P at 3.16 to 3.36 Å, 1 K at 3.42 Å and 2 Al at 3.63 to 3.73 Å, and 4 K atoms have moved 0.6 to 0.8 Å off their sites.", "At a charge of −1 the extra electrons spread widely from each of the search's usual starting structures that settled in PBEsol, whose conduction band lies too low. So four distorted starting structures were relaxed again at a k-point where that band lies 0.33 eV higher. None gave a settled structure with those electrons localised in the gap. A DX centre isn't ruled out.", "These further numbers aren't settled. A state at a charge of 0 isn't counted, since a carrier might trap itself more deeply. If it is counted, then by r²SCAN+rVV10's own states, at +1, 0 and −1, (+1/0) lies 0.18 eV below the conduction-band bottom. At a charge of 0 the search for a trapped electron found one that is bound by 0.39 eV, but only 14% of it lies on its leading atom. The distortion that traps the electron costs 0.65 eV, so that its light would peak at 0.36 eV.", "These numbers aren't settled, and are only for information. With the Fermi level at the valence-band top, the formation energy came out at 0.68 eV or less at a charge of 0. A bound isn't a run's energy, but that of the next charge with a weakly bound carrier added.", "With the Fermi level less than 0.68 eV above the valence-band top its energy is below zero, so it would form until it had pushed the Fermi level back.", "The remaining notes are on the crystal's structure and ground state.", "An estimate puts this formula's other structure higher. It rests on a stored DFT result in our DFT code's r²SCAN, shifted by a fit to the scale of our DFT code's r²SCAN+rVV10. Only the shift depends on a structure that a learned potential relaxed.", "At its size, the gap in r²SCAN+rVV10 is typically 20 to 40% too narrow, by our tests, and can be under half the real one."], "on_the_method": {"known_error": "Twenty donors' levels were 0.15 eV from measured ones on average, but the seven deeper than 0.1 eV were 0.4 off and the worst 1.4; formation energies were 0.5 eV off for Schottky and Frenkel pairs, nearly all in halides, and a like calculation of neutral oxygen vacancies was 0.8 eV off."}}, "run_times": {"this_property": ["Our DFT code, r²SCAN single point, 2 runs (48 atoms): 13 s (8 k-points) and 27 s (32 k-points) on 16 vCPUs (AMD EPYC).", "Our DFT code, r²SCAN single point with band energies, 3 runs (48 atoms): from 16 s (8 k-points, bands at 7 k-points) to 35 s (8 k-points, bands at 40 k-points) on 16 vCPUs, summing to 72 s.", "Our DFT code, HSE06 single point (48 atoms, 4 k-points): 3.8 min on 32 vCPUs (Intel Xeon).", "Our DFT code, r²SCAN DFPT Γ-point phonons, permittivity and Born charges with their ground state (48 atoms, 18 k-points, further k-points of its own for the field's response): 13 min on 16 vCPUs (Intel Xeon).", "pydefect, finite-size charge corrections, 17 runs: 2 to 3 s each on 4 vCPUs, summing to 38 s.", "Its runs, timed or not, include those on the perfect crystal, and any on an element, but not those behind its hull of competing phases."]}}